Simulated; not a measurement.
{"property": "core-level binding energies and their shifts (XPS)", "surface": "bare AlN(10-10)", "species": "iPrOH (isopropanol), after a reaction on the surface. It is split into C3H7O (bonded to the surface's Al) and H (bonded to the surface's N). Within the adsorbate 1 O–H bond opened.", "structure_from": "r²SCAN+rVV10 in our DFT code relaxed it, after a search with a learned potential. That search was for the whole adsorbate and met this product on the way, so other products may lie lower, and the barrier to it wasn't calculated. In that functional it lies at -3.32 eV from the clean slab and the free adsorbate.", "series": ["Core levels of the products of the adsorption of water and the alcohols, ROH, on bare AlN(10-10), changing the group R", "Core levels of the products of the adsorption of iPrOH on the bare nonpolar faces of hexagonal semiconductors, changing the compound"], "slab": "The slab was cut from the bulk crystal, with 4 bilayers and a bare, relaxed back. The lowest 2 are held. Here its cell has 48 Al, 48 N, 3 C, O and 8 H in all, on 0.93 nm², which makes 1.08 of the added species per nm².", "definition": "A binding energy is the energy that takes one electron out of that atom's core shell, with the other electrons relaxed and the nuclei held, as in the main line of an X-ray photoelectron spectrum (XPS). It counts from the clean face's vacuum level, with the substrate's own lines held where they are on the clean face, as spectra are aligned in practice. A measured spectrum counts from the sample's Fermi level, and so lies several eV lower, so it's the distances between the lines here, the substrate's included, that compare with one. A shift is this line less the other, so that a positive one is a higher binding energy. Its initial-state part is the change in the depth of the shell's Kohn–Sham level without a hole, and its final-state part is the rest, which is negative where the hole is better screened. Satellites, multiplets and vibrations are left out.", "method": "Plane-wave PAW DFT in VASP 6.6.1, in r²SCAN, HSE06 and PBEsol, all on that one structure, with a cutoff of 450 eV, real-space projectors, Gaussian smearing of 0.05 eV, the Γ point, and the Coulomb kernel cut off across the vacuum. The PAW files are Al_GW, N_GW, C, O and H. Each energy is the difference of two self-consistent total energies, with and without the hole (ΔSCF). The hole is spherical and has no spin, and the rest of the core is frozen. The runs have no spin. The electron leaves the slab. Our own classical correction turns the thin slab, with a hole in every cell, into a thick solid with one hole. It treats the hole as a charge in a layered dielectric (after Komsa and Pasquarello, Phys. Rev. Lett. 110, 095505, 2013), whose permittivity is the slab's own answer to a field in r²SCAN. With a hole the bands' fillings are held, with few or no empty bands, so VASP's warnings of too few bands and of their order are expected. The energy is minimised until a step gains under 3 meV, or for at most 16 steps (twice, if those still gain over 30), in PBEsol from the ground state's orbitals, and then in each other functional from the last one's. That aims at the state which grows out of the ground state, though where the hole pulls an empty level down, electrons can drift into it. Charges are Bader's, from critic2, and count the hole's own. They're only a rough guide to a shift, since a hole makes its atom's basin swell, and the border between two atoms of one element moves easily. So a species' gain of Bader electrons overstates what the hole draws from the slab, most of all where its atom is bonded to the surface. A bond here is a distance within about 0.4 Å of the sum of two covalent radii.", "scale": "The calculation gives only differences, so each functional is made to match one measured line of each element, which no shift depends on: O 1s at 539.9 eV in H2O gas (as given by Ozaki et al., 2016); C 1s at 290.84 eV in CH4 gas (as given by Wang and Chong, 2025); Al 2p3/2 at 72.7 eV from the Fermi level in aluminium (as given by Preobrajenski et al., 2021), with HSE06 made to match r²SCAN on AlCl3 gas instead; N 1s at 405.52 eV in NH3 gas (as given by Jana and Herbert, 2023). ", "known_errors": "Our lab check was on OH, water and small molecules on oxides, half of them on TiO₂. r²SCAN missed 14 measured shifts between two lines of one element in one sample by 0.30 eV on average, or 11% of their mean size (HSE06 by 0.31 eV and PBEsol by 0.29 eV), and by 1.1 at most, and had the right sign in 14 of the 14 of 0.2 eV or more. It missed 4 distances between lines of unlike elements by 0.34 eV on average, or 0.16% (HSE06 by 0.26 eV and PBEsol by 0.53 eV), and by 0.5 at most. That met our own marks. It had no case like this one, with such a species on this sort of substrate, so these values' errors may be larger. The scale of Al is set in a metallic crystal, and carries over to other materials less well. On such scales r²SCAN's binding energies of gases were off from measurements by -0.1 to +0.1 eV for Sn, -1.2 to -0.3 eV for Ti, -1.1 to -0.3 eV for Cr, +0.3 to +0.4 eV for Fe and +0.2 to +0.9 eV for Co (at most 0.3%), and no other element was tested. A distance between such a line and another element's has that error too, and shifts between like compounds should be surer. On the molecules by which we chose the PAW files, r²SCAN's shifts differed on average from those of all-electron PySCF, whose whole core relaxes, by 0.03 eV for O (2%; 8 molecules; 0.05 eV in the final-state part alone), 0.05 eV for C (1%; 10 molecules; 0.03 eV in the final-state part alone), 0.15 eV for Al (6%; 6 molecules; 0.09 eV in the final-state part alone) and 0.04 eV for N (1%; 8 molecules; 0.02 eV in the final-state part alone). In tests on a few insulators and semiconductors, a line moved by 0.03 eV on average and 0.16 at most with the holes twice as far apart, at the same coverage (21 holes, in PBEsol); by 0.03 eV on average and 0.10 at most with a thicker slab (9 holes, in PBEsol); by 0.01 eV on average and 0.08 at most with a finer k-mesh (15 holes, in PBEsol); by 0.03 eV on average and 0.13 at most with a cutoff of 600 eV and exact projectors (9 holes, in r²SCAN). Between our thin slabs of one compound, the distance of the substrate's own lines from each other varies by up to about 0.4 eV (0.7 in SrTiO₃). No shift of a surface species from a free molecule was checked against measurements, and such a one also has the error of the face's vacuum level. The lines are for this coverage, and include the field of the species in the other cells. In three PBEsol tests outside metals, a quarter of the coverage moved a line by 0.14 to 0.37 eV, or 14 to 27% of the species' change to the vacuum level. A line also depends on its structure: bonds 0.02 Å shorter moved one molecule's Hf 4f by 0.22 eV.", "substrate": {"about": "Its own lines are of a hole on one atom near the clean slab's middle, which is only 4 Å under its outermost atoms, moved by their initial-state shifts to the mean of that element's atoms there.", "binding_energy_eV": {"Al 2p3/2": {"r²SCAN": 77.53, "HSE06": 77.4, "PBEsol": 77.48}, "N 1s": {"r²SCAN": 401.11, "HSE06": 401.12, "PBEsol": 401.35}}, "electronic_permittivity_in_the_slab's_middle_in_r²SCAN": 4.4, "change_of_the_vacuum_level_from_the_clean_face's_in_r²SCAN_eV": -0.19}, "lines": [{"line": "O 1s", "atom": "O1", "which_is": "O in C3H7O, bonded to C, and to Al of the surface", "atoms_like_it_with_itself": 1, "bond_lengths_ang": {"C": [1.4], "surface Al": [1.72]}, "height_over_the_clean_face's_outermost_heavy_atom_ang": 1.8, "binding_energy_eV": {"r²SCAN": 535.43, "HSE06": 535.33, "PBEsol": 535.56}, "shifts": [{"from": "free iPrOH's O bonded to H and C", "eV": {"r²SCAN": -3.07, "HSE06": -3.16, "PBEsol": -3.0}, "initial-state_part_in_r²SCAN_eV": -1.02, "final-state_part_in_r²SCAN_eV": -2.05}], "in_r²SCAN": {"bader_charge_without_and_with_the_hole_e": [-1.41, -0.79], "species'_gain_of_bader_electrons_with_the_hole": 0.15, "correction_for_the_hole's_images_already_included_eV": 3.75}}, {"line": "C 1s", "atom": "C2", "which_is": "C in C3H7O, bonded to H, O and 2 C", "atoms_like_it_with_itself": 1, "bond_lengths_ang": {"H": [1.1], "O": [1.4], "C": [1.52, 1.54]}, "height_over_the_clean_face's_outermost_heavy_atom_ang": 2.6, "binding_energy_eV": {"r²SCAN": 290.91, "HSE06": 290.91, "PBEsol": 290.94}, "shifts": [{"from": "free iPrOH's C bonded to H, O and 2 C", "eV": {"r²SCAN": -1.35, "HSE06": -1.39, "PBEsol": -1.37}, "initial-state_part_in_r²SCAN_eV": 0.05, "final-state_part_in_r²SCAN_eV": -1.4}], "in_r²SCAN": {"bader_charge_without_and_with_the_hole_e": [0.63, -0.49], "species'_gain_of_bader_electrons_with_the_hole": 0.13, "correction_for_the_hole's_images_already_included_eV": 3.92}}, {"line": "C 1s", "atom": "C3", "which_is": "C in C3H7O, bonded to 3 H and C", "atoms_like_it_with_itself": 1, "bond_lengths_ang": {"H": [1.09, 1.09, 1.09], "C": [1.52]}, "height_over_the_clean_face's_outermost_heavy_atom_ang": 4.1, "binding_energy_eV": {"r²SCAN": 289.5, "HSE06": 289.48, "PBEsol": 289.52}, "shifts": [{"from": "free iPrOH's C bonded to 3 H and C (the mean of 2 such atoms, at 290.64 eV in r²SCAN, which lie from 290.56 to 290.73)", "eV": {"r²SCAN": -1.14, "HSE06": -1.17, "PBEsol": -1.15}, "initial-state_part_in_r²SCAN_eV": -0.06, "final-state_part_in_r²SCAN_eV": -1.08}], "in_r²SCAN": {"bader_charge_without_and_with_the_hole_e": [0.02, -1.08], "species'_gain_of_bader_electrons_with_the_hole": 0.1, "correction_for_the_hole's_images_already_included_eV": 4.2}}, {"line": "C 1s", "atom": "C4", "which_is": "C in C3H7O, bonded to 3 H and C", "atoms_like_it_with_itself": 1, "bond_lengths_ang": {"H": [1.09, 1.1, 1.11], "C": [1.54]}, "height_over_the_clean_face's_outermost_heavy_atom_ang": 2.4, "binding_energy_eV": {"r²SCAN": 289.62, "HSE06": 289.62, "PBEsol": 289.61}, "shifts": [{"from": "free iPrOH's C bonded to 3 H and C (the mean of 2 such atoms, at 290.64 eV in r²SCAN, which lie from 290.56 to 290.73)", "eV": {"r²SCAN": -1.03, "HSE06": -1.04, "PBEsol": -1.06}, "initial-state_part_in_r²SCAN_eV": 0.73, "final-state_part_in_r²SCAN_eV": -1.76}], "in_r²SCAN": {"bader_charge_without_and_with_the_hole_e": [-0.08, -1.16], "species'_gain_of_bader_electrons_with_the_hole": 0.15, "correction_for_the_hole's_images_already_included_eV": 3.8}}, {"line": "Al 2p3/2", "atom": "Al5", "which_is": "surface Al bonded to 3 N, and to O of the species", "atoms_like_it_with_itself": 1, "bond_lengths_ang": {"N": [1.88, 1.89, 1.92], "species O": [1.72]}, "height_over_the_clean_face's_outermost_heavy_atom_ang": 0.1, "binding_energy_eV": {"r²SCAN": 77.89, "HSE06": 77.78, "PBEsol": 77.8}, "shifts": [{"from": "the substrate's own line", "eV": {"r²SCAN": 0.35, "HSE06": 0.37, "PBEsol": 0.32}, "initial-state_part_in_r²SCAN_eV": 0.03, "final-state_part_in_r²SCAN_eV": 0.32}], "in_r²SCAN": {"bader_charge_without_and_with_the_hole_e": [2.43, 2.78], "correction_for_the_hole's_images_already_included_eV": 3.44}}, {"line": "N 1s", "atom": "N6", "which_is": "surface N bonded to H and 3 Al", "atoms_like_it_with_itself": 1, "bond_lengths_ang": {"H": [1.02], "Al": [1.87, 1.88, 1.92]}, "height_over_the_clean_face's_outermost_heavy_atom_ang": 0.0, "binding_energy_eV": {"r²SCAN": 402.16, "HSE06": 402.17, "PBEsol": 402.31}, "shifts": [{"from": "the substrate's own line", "eV": {"r²SCAN": 1.05, "HSE06": 1.05, "PBEsol": 0.96}, "initial-state_part_in_r²SCAN_eV": 0.31, "final-state_part_in_r²SCAN_eV": 0.74}], "in_r²SCAN": {"bader_charge_without_and_with_the_hole_e": [-2.04, -1.6], "correction_for_the_hole's_images_already_included_eV": 3.37}}], "agreement_of_the_functionals": {"shifts_whose_sign_they_agree_on": 6, "shifts_whose_sign_they_disagree_on": 0, "their_mean_span": "0.07 eV, or 5% of the shifts' mean size"}, "clean_face's_top_atoms'_binding_energies_in_r²SCAN_eV": ["N bonded to 3 Al, 0.0 Å deep: 400.17", "Al bonded to 3 N, 0.2 Å deep: 78.31", "Al bonded to 4 N, 0.8 Å deep: 77.14", "N bonded to 4 Al, 0.8 Å deep: 401.69"], "structure": {"about": "In Å, with z along the outward normal. The atoms with lines are numbered, and the rest of the species and the slab's nearest atoms follow.", "cell_ang": [[10.556, 0.0, 0.0], [-4.685, 8.773, 0.0], [0.0, 0.0, 24.0]], "atoms": ["O1 0.00 0.00 0.00", "C2 -0.38 -1.07 0.83", "C3 -0.19 -0.66 2.28", "C4 -1.85 -1.47 0.58", "Al5 0.02 0.28 -1.70", "N6 -0.85 1.98 -1.80", "H -2.47 -0.57 0.50", "H -1.89 -2.14 -0.30", "H -2.26 -2.08 1.38", "H 0.25 -1.94 0.61", "H 0.85 -0.35 2.43", "H -0.84 0.19 2.52", "H -0.41 -1.48 2.96", "H -0.98 2.18 -0.81", "Al 0.27 3.25 -2.60", "Al -2.54 1.74 -2.61", "N -1.06 -0.93 -2.65", "N 1.65 0.53 -2.61", "Al -2.74 -1.02 -1.89", "N 4.63 4.90 -1.80", "N 7.34 6.38 -1.82", "N -3.59 0.53 -1.78", "Al 5.69 6.17 -2.58", "N -3.78 -2.39 -2.60", "Al 8.44 7.64 -2.55", "N 0.49 2.73 -4.42", "N 7.17 3.44 -2.64", "N 9.90 4.90 -2.63", "N -2.23 1.28 -4.43", "N 1.88 3.44 -1.77", "Al 2.97 4.70 -2.54", "Al -1.34 -0.40 -4.44", "Al 2.69 1.89 -1.98", "Al 1.38 1.05 -4.44", "Al 8.16 4.86 -2.04", "Al -1.14 2.52 -5.31"]}, "run_times": ["the ground state of a slab in VASP, in PBEsol and then r²SCAN and then HSE06, with its answer to a field (108 atoms): 608 s on 16 vCPUs (AMD EPYC).", "a core hole of a slab in VASP, in PBEsol and then r²SCAN and then HSE06, 6 runs (108 atoms): 240 to 697 s each on 16 vCPUs (AMD EPYC, Intel Xeon)."]}